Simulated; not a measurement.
{"formula": "Na6NpO6", "space_group": "R-3", "property": "relaxed structure and formation energy", "method": {"name": "r²SCAN", "program": "dft", "known_error": "On compounds of Pa to Cm in our tests, with or without rVV10, it missed over 50 measured formation enthalpies by 0.07 to 0.08 eV per atom and 147 volumes by 2.2% on average."}, "notes": ["A learned potential took the relaxation's first steps, and DFT finished it. No distortion of lower symmetry was looked for, except any that an order of spins or orbitals brings, so the crystal may be unstable against one.", "The values with spin–orbit coupling rest on a further run, with no atom moved and the spins started along c. All the others leave it out. With Pa to Cm we haven't tested the coupling's effect on the formation energy against measurement, and it can differ much between functionals and between programs.", "The hull is built from a list of measured and predicted phases of these elements, in the same method. Most of those were relaxed by a learned potential and then loosely by DFT, which in a few left the potential's cell as it was.", "In our tests the cohesive energies of Th to Cm missed by up to 1 eV per atom.", "The formation energy is relative to bcc Na, α-Np and O₂ molecules.", "Our list of phases has no other structure of this formula, so none was compared.", "A partly filled 5f shell has several states in r²SCAN, and a calculation can end in one that is up to 0.1 eV per atom above the lowest, with another gap and another ranking of the magnetic orders.", "The moments on neptunium are the spins alone, without the orbital moment, which opposes the spin and is usually as large or larger. The real moments on neptunium, and their order, may be quite different, or they may vanish.", "Neptunium has no stable isotope, so this crystal is radioactive.", "With spin–orbit coupling a gap in r²SCAN is usually too narrow, so it needn't be nearer the real one than the gap without.", "r²SCAN can choose the wrong magnetic order, or give one to a crystal that really has none."], "caution": "Some of these results are doubtful; see the notes after them.", "structure": {"cell": {"a": 9.034, "c": 7.638}, "sites": [["Na", "18f", 0.0429, 0.2606, 0.6696], ["Np", "3a", 0, 0, 0], ["O", "18f", 0.0483, 0.2078, 0.159]], "relaxed_in": "r²SCAN", "before_relaxation": {"source": "a guess, made by putting other elements into another crystal's structure, and relaxing or resizing it with learned potentials", "space_group": "R-3", "cell": {"a": 8.949, "c": 7.715}, "sites": [["Na", "18f", 0.0417, 0.2593, 0.67], ["Np", "3a", 0, 0, 0], ["O", "18f", 0.0487, 0.2088, 0.1586]]}}, "values": {"formation_energy_eV_per_atom": -2.205, "energy_above_hull_meV_per_atom": 0, "cohesive_energy_eV_per_atom": 4.35, "band_gap_eV": 2.27, "gap_is_direct": true, "least_direct_gap_eV": 2.27, "density_g_per_cm3": 4.35, "volume_Å3_per_atom": 13.84, "magnetic_order": "ferromagnetic", "kind_of_order_is_decided_in_this_method": false, "net_moment_μB_per_formula_unit": 1.0, "formation_energy_with_spin_orbit_eV_per_atom": -2.228, "band_gap_with_spin_orbit_eV": 1.94, "dimensions_of_bonding": 3, "is_polar": false, "nearest_neighbours_Å": {"Np–O": 2.09, "Na–O": 2.29}, "neighbours": {"Na": "5 O at 2.29 to 2.48 Å [distorted NaO₅ square pyramid]", "Np": "6 O at 2.09 Å [NpO₆ octahedron]", "O": "1 Np at 2.09 Å and 5 Na at 2.29 to 2.48 Å"}, "shortest_distances_of_other_pairs_Å": {"Na–Na": 3.0, "Na–Np": 3.27}, "lowest_mixture_of_other_formulas": [{"formula": "Na4NpO5", "space_group": "I4/m", "share_of_atoms": 0.769, "formation_energy_eV_per_atom": -2.438, "structure_is_from": "the Materials Project"}, {"formula": "Na2O", "space_group": "Fm-3m", "share_of_atoms": 0.231, "formation_energy_eV_per_atom": -1.356, "structure_is_from": "the Materials Project"}], "energy_above_that_mixture_meV_per_atom": -17}, "notes_on_the_results": {"notes": ["Another state ties with parallel spins, which are shown by convention.", "The lowest orders that were compared lie within 1 meV per magnetic atom of each other, so in this method the crystal would order only below about 10 K, if at all, unless other pairs of spins couple more strongly.", "Through its 5 O, Na shares edges with 6 Na and 2 Np, and corners with 8 Na (Na–O–Na 89 to 170°) and 1 Np. Through its 6 O, Np shares edges with 12 Na, and corners with 6 Na.", "The relaxed crystal is itself among the listed phases, one built by analogy with a form of Li₆UO₆.", "The magnetic order is undecided, since the lowest states are too close to rank with confidence.", "The gap depends on the order: in r²SCAN and on the same k-points, another state, with opposed spins and no net moment, has a gap that is 0.05 eV wider.", "The band gap is direct, at the zone-boundary point k = (0.5, 0, 0.5). Both edges of the gap belong to the majority spin. The valence bands are as high at Γ, to within 0.01 eV. r²SCAN puts the filled 5f levels of neptunium too high and the empty ones too low, so the real gap may be much wider than r²SCAN's, as it was by 1.5 to 2 eV in our tests of three dioxides. Here k is in the reciprocal axes of the conventional cell."]}, "run_times": {"relaxation_and_ground_state": ["The learned potential PET-OMat, first guess at the structure, which DFT may not use (13 atoms): 11 s on 4 vCPUs (AMD EPYC).", "r²SCAN single point, 4 runs: from 8 s (13 atoms, 4×4×4 k-mesh, light settings) to 23 s (26 atoms, 32 k-points, spin-polarised, light settings) on 4 vCPUs, summing to 60 s.", "r²SCAN single point, 12 runs (spin-polarised): from 10 s (13 atoms, 208 k-points) to 51 s (52 atoms, 4×4×4 k-mesh) on 16 vCPUs, summing to 4.6 min.", "r²SCAN relaxation (13 atoms, 54 k-points, spin-polarised, 6 steps): 25 s on 16 vCPUs (AMD EPYC).", "r²SCAN single point with band energies, 2 runs (13 atoms, 256 k-points, spin-polarised): 15 s (bands at 32 k-points) and 21 s (bands at 84 k-points) on 16 vCPUs (AMD EPYC).", "r²SCAN single point with band energies (13 atoms, 54 k-points, bands at 14 k-points, spin-polarised): 12 s on 4 vCPUs (AMD EPYC).", "r²SCAN+SOC single point with band energies, 2 runs (13 atoms, 54 k-points): 29 s (bands at 14 k-points) and 68 s (with a search for the band edges over many further k-points) on 16 vCPUs (AMD EPYC).", "Together these used 2.0 vCPU-hours."]}}